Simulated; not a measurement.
{"formula": "CsWOBr4", "space_group": "C2", "property": "magnetic ground state among collinear orders", "method": {"name": "r²SCAN+U+rVV10 (U = 3 eV on W)", "program": "dft", "known_error": "On oxides and halides with a U in our tests, it told rightly whether a magnet has a net moment or is an antiferromagnet in 158 of 184, missed measured ordered moments by 0.3 μB on average, and gave an order to 10 of 11 that really have none. Its competing phases and elements may have used any of our builds. Put on one zero, their energies agreed within 0.13 meV per atom in nine of ten, but about one magnetic run in fifty ended in another state."}, "notes": ["The moments are spins alone, and a site's is that within a sphere whose radius is about 0.4 of its atom's shortest bond. That holds only a third to three quarters of a 4d or 5d ion's spin.", "The values with spin–orbit coupling rest on a further run, with no atom moved and the spins started along c. All the others leave it out.", "The magnetic orders were compared without spin–orbit coupling, which is strong on W, and can change which is lowest.", "A U can give moments to a compound with one d electron that really has none, as it does the metal SrVO₃, and VO₂, whose ions really pair."], "caution": "Some of these results are doubtful; see the notes after them.", "structure": {"cell": {"a": 13.082, "b": 3.942, "c": 8.457, "beta": 110.6}, "sites": [["Cs", "2a", 0, 0, 0], ["W", "2b", 0, 0.5757, 0.5], ["O", "2b", 0, 0.0185, 0.5], ["Br", "4c", 0.1386, 0.496, 0.3592], ["Br", "4c", 0.1522, 0.5035, 0.7858]], "relaxed_in": "r²SCAN+U+rVV10 (U = 3 eV on W)", "starting_structure": "a calculated one, made by putting other elements into a structure from the Materials Project or the Crystallography Open Database and relaxing it with the learned potential PET-OMat"}, "values": {"magnetic_order": "antiferromagnetic", "kind_of_order_is_decided_in_this_method": false, "net_moment_μB_per_formula_unit": 0.0, "site_moments_μB": {"W": [0.35, -0.35], "O": [0.06, -0.06]}, "with_spin_orbit": {"sizes_of_spin_moments_μB": {"W": 0.34}}, "without_it_on_the_same_k_points": {"sizes_of_spin_moments_μB": {"W": 0.35}}, "list_of_orders": [{"order": "the ground state's order (spins opposed in none of the W–W pairs at 3.94 Å, none at 6.83 Å and all at 8.46 Å)", "energy_meV_per_magnetic_atom": -0.4}, {"order": "parallel spins", "energy_meV_per_magnetic_atom": 0}, {"order": "spins opposed in none of the W–W pairs at 3.94 Å, all at 6.83 Å and all at 8.46 Å", "energy_meV_per_magnetic_atom": 0.3}, {"order": "spins opposed in none of the W–W pairs at 3.94 Å, all at 6.83 Å and none at 8.46 Å", "energy_meV_per_magnetic_atom": 0.5}, {"order": "spins opposed in all of the W–W pairs at 3.94 Å, half at 6.83 Å and none at 8.46 Å", "energy_meV_per_magnetic_atom": 1.3}]}, "ground_state": {"method": "r²SCAN+U+rVV10", "program": "dft", "energy_above_hull_meV_per_atom": 34}, "notes_on_the_results": {"notes": ["By their coarse meshes of k-points, the list's energies can be several meV off.", "The crystal's strongest bonds, judged by their lengths, formed layers before its relaxation, and now form a three-dimensional network.", "The magnetic order is undecided, since the lowest states are too close to rank with confidence. One of them has a net moment of 1.0 μB per formula unit, and the values are for another. Spins are parallel out to 7.88 Å, and opposed in all of the W–W pairs at 8.46 Å and in none at 8.82 Å. The spins form alternating (001) layers, 7.9 Å apart. The pairs that O bridges at over 140° are W–O–W at 3.94 Å (180°), all parallel.", "This is the lowest state found from 12 collinear starts. The list's distances and energies, per W, are from rougher runs with fewer k-points, on the structure relaxed from parallel spins. With the full k-points, and relaxed only where that promised a gain, this state lies 0.4 meV per W below parallel spins. Relaxing this order promised next to no gain, so its structure is the one to which the parallel start relaxed. The gap depends on the order: in r²SCAN+U+rVV10 and on the same k-points, another state, with a net moment of 1.0 μB per formula unit, has a gap that is 0.16 eV narrower. In the rougher runs, an opposed order at +1.4 meV per W has a gap in r²SCAN+U+rVV10 that is 0.38 eV wider than parallel spins'. The list leaves out further states, from +1.4 up.", "The electrons with a U may settle in several states, and this is the lowest that a search found in this cell.", "The gap in r²SCAN+U+rVV10 may be too narrow, but a U on Mo or W can also open a gap in a crystal that is really a metal."]}}